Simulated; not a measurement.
{"formula": "K2FeIO6", "space_group": "Fm-3m", "property": "altermagnetism and spin splitting", "method": {"name": "r²SCAN", "program": "dft", "known_error": "Its classing of a given order agreed with a second analysis for all 137 antiferromagnets in our tests, so it is as sure as the calculated order and structure."}, "notes": ["The values leave out spin–orbit coupling.", "The remaining notes are on the crystal's structure and ground state.", "r²SCAN can choose the wrong magnetic order, or give one to a crystal that really has none."], "caution": "The crystal's structure or ground state is in some doubt; see the notes after the results.", "structure": {"cell": {"a": 7.84}, "sites": [["K", "8c", 0.25, 0.25, 0.25], ["Fe", "4a", 0, 0, 0], ["I", "4b", 0.5, 0.5, 0.5], ["O", "24e", 0.2588, 0, 0]], "relaxed_in": "r²SCAN", "starting_structure": "a calculated one from the Alexandria database"}, "values": {"is_altermagnet": false, "largest_spin_moment_within_a_sphere_μB": 3.86}, "ground_state": {"method": "r²SCAN", "program": "dft", "energy_above_hull_meV_per_atom": 60, "magnetic_order": "antiferromagnetic"}, "notes_on_the_results": {"notes": ["In the calculated order, spins are opposed in 2/3 of the Fe–Fe pairs at 5.54 Å and in none at 7.84 Å. The real crystal's pattern can be another.", "It isn't an altermagnet, since a translation takes one spin's atoms to the other's, which makes the two spins' bands the same at every k-point. None of the orders that were searched is one.", "The remaining notes are on the crystal's structure and ground state.", "In its magnetic order, a distortion strains the crystal by up to 0.2%, which is averaged out in the structure that is given.", "Without a U, the gap in r²SCAN of a compound with moments on an open d shell can be several times too narrow."]}}